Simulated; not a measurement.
{"formula": "CdAlSbPo", "space_group": "R3m", "property": "electric field gradients and quadrupole couplings", "method": {"name": "r²SCAN+rVV10", "program": "dft", "known_error": "In our tests on 74 crystals, 83 quadrupole couplings of various elements lay typically 10% from the measured ones, and within 25% four times in five, though small ones can be far off."}, "notes": ["The gradients are for atoms at rest. Vzz is the tensor's principal value of largest size. A coupling is the size of eQVzz/h, for the isotope's tabulated quadrupole moment Q (Stone, IAEA, INDC(NDS)-0833, 2021).", "Spin–orbit coupling is left out, which can move the gradients at and beside Sb and Po. In our tests it moved some heavy elements' by next to nothing, and Bi's in Bi₂Se₃ by over half.", "We haven't compared a gradient at Po with measurement, so the known error doesn't cover it.", "The remaining notes are on the crystal's structure and ground state.", "Nearly all the compounds of Po from which the hull is built are copies of like elements' compounds, so a missing competing phase is likelier than usual.", "Without spin–orbit coupling, the gap in r²SCAN+rVV10 of a compound of Pb, Bi or Po can be far wider than the real one, as it is in PbTe and Bi₂Te₃.", "With spin–orbit coupling a gap in r²SCAN+rVV10 is usually too narrow, so it needn't be nearer the real one than the gap without."], "values": {"sites": {"Cd": {"Vzz_1e21_V_per_m2": -7.27, "asymmetry": 0.0}, "Al": {"Vzz_1e21_V_per_m2": 1.26, "asymmetry": 0.0, "isotope": "27Al", "quadrupole_coupling_size_MHz": 4.48, "highest_NQR_line_MHz": 1.34}, "Sb": {"Vzz_1e21_V_per_m2": -3.51, "asymmetry": 0.0, "Vzz_axis": "along c (towards a neighbouring Cd)", "isotope": "121Sb", "quadrupole_coupling_size_MHz": 46.1, "highest_NQR_line_MHz": 13.8}, "Po": {"Vzz_1e21_V_per_m2": 32.6, "asymmetry": 0.0}}}, "structure": {"cell": {"a": 4.49, "c": 22.643}, "sites": [["Cd", "3a", 0, 0, 0], ["Al", "3a", 0, 0, 0.4902], ["Sb", "3a", 0, 0, 0.1224], ["Po", "3a", 0, 0, 0.6113]], "relaxed_in": "r²SCAN+rVV10", "starting_structure": "a guess, made by putting other elements into another crystal's structure, with its cell estimated from like compounds, by learned potentials and a fit to DFT's volumes"}, "ground_state": {"method": "r²SCAN+rVV10", "program": "dft", "energy_above_hull_meV_per_atom": 43, "magnetic_order": "none"}, "notes_on_the_results": {"notes": ["By Löwdin's projections, Sb's p orbital along the axis of Vzz holds 1.42 electrons, and the two across it 1.20 each on average. These counts move charge from anions to cations, so they compare only between sites with like neighbours, and to about 0.03 electron. In our tests such counts followed large changes of a gradient, but not always those of about 10%."]}, "run_times": {"this_property": ["r²SCAN+rVV10 single point with electric field gradients (4 atoms, 338 k-points): 18 s on 4 vCPUs (Intel Xeon).", "r²SCAN+rVV10 single point (4 atoms, 338 k-points): 18 s on 4 vCPUs (Intel Xeon).", "Together these used 2.4 vCPU-minutes."]}}